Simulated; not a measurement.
{"formula": "Li2CuAsO4", "space_group": "Pmn2_1", "property": "effective masses", "method": {"name": "r²SCAN without spin–orbit coupling or phonons, as the bare bands' conductivity masses, averaged over each edge's carriers at 300 K", "program": "The DFT code and BoltzTraP2 26.3.1"}, "notes": ["A carrier's mass is the harmonic mean over directions.", "The distance to the next band is the least at one k-point, among the states within 0.1 eV of the edge.", "Coordinates of k are in the reciprocal axes of the conventional cell.", "The remaining notes are on the crystal's structure and ground state.", "r²SCAN binds monovalent Cu in oxides too weakly against divalent Cu and the metal, by about 0.1 eV for each Cu atom in our test against measurement. So it makes Cu₂O unstable against CuO and Cu, though the real one is stable.", "r²SCAN puts Cu's and Ag's filled d levels too high, so such a compound's gap is typically 0.8 to 1.5 eV too narrow, and can close."], "caution": "Some of these results are doubtful; see the notes after them.", "values": {"electron_mass_mₑ": 0.53, "electron_masses_by_direction_mₑ": {"along a": 0.39, "along c": 0.62, "along b": 0.65}, "electron_density_of_states_mass_mₑ": 0.54, "effective_density_of_conduction_states_at_300_K_per_cm3": 9.9e+18, "conduction_bottom_at": "Γ", "distance_to_the_next_conduction_band_eV": 2.29, "hole_mass_mₑ": 8.0, "hole_masses_by_direction_mₑ": {"along c": 4.4, "along a": 11, "along b": 19}, "hole_density_of_states_mass_mₑ": 21, "effective_density_of_valence_states_at_300_K_per_cm3": 2.4e+21, "valence_top_at": "zone-boundary point k = (0.5, 0.5, 0.5)", "distance_to_the_next_valence_band_eV": 0.0}, "structure": {"cell": {"a": 6.363, "b": 5.374, "c": 5.088}, "sites": [["Li", "4b", 0.2498, 0.172, 0], ["Cu", "2a", 0, 0.2925, 0.4942], ["As", "2a", 0, 0.6728, 0.0066], ["O", "2a", 0, 0.3715, 0.9073], ["O", "2a", 0, 0.6904, 0.3383], ["O", "4b", 0.2149, 0.8241, 0.8855]], "relaxed_in": "r²SCAN", "starting_structure": "a calculated one from the Alexandria database"}, "ground_state": {"method": "r²SCAN", "program": "dft", "energy_above_hull_meV_per_atom": 52, "magnetic_order": "none"}, "notes_on_the_results": {"notes": ["Two bands meet at the valence top, to within 5 meV.", "The gap of these bands, 0.98 eV, is well under HSE06's with spin–orbit coupling, 2.49, so their edges may be other states than the real ones, or have other shapes."], "on_the_method": {"known_error": "We have no test on bands as narrow as its holes', whose masses depend strongly on the functional, and whose real carriers often hop as small polarons."}}, "run_times": {"this_property": ["r²SCAN single point with band energies, 5 runs (16 atoms, 120 k-points): from 12 s (bands at 63 k-points) to 27 s (bands at 287 k-points) on 16 vCPUs (Intel Xeon), summing to 1.8 min.", "r²SCAN single point with band energies, 2 runs (16 atoms, 120 k-points): 18 s (bands at 1 k-point) and 28 s (bands at 57 k-points) on 4 vCPUs (Intel Xeon).", "BoltzTraP2, band interpolation and Boltzmann transport (16 atoms, 7 bands, 616 irreducible k-points): 24 s on 4 vCPUs (AMD EPYC).", "Together these used 33 vCPU-minutes."]}}